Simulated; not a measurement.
{"defect": "N in place of O", "place": "10.0 Å from the electrode's outer plane at interface 1, in the monoclinic HfO₂", "stack": "monoclinic HfO₂(010) between TiN(001) electrodes", "series": ["N in place of O, in a stack of monoclinic HfO₂(010) between TiN(001) electrodes, by its depth", "Impurities in place of O in the middle of the oxide, in a stack of monoclinic HfO₂(010) between TiN(001) electrodes, by the element", "N in place of O in the middle of the oxide, for monoclinic HfO₂ between electrodes, by the electrode"], "model": "The clean cell has 288 atoms and an area of 107 Å², with sides of 10.6 and 10.7 Å. It repeats the electrode and the oxide with no vacuum, so it's a shorted capacitor with two interfaces, whose outer planes of metal are 21.5 Å apart. The electrode is 5 atomic planes of rock-salt TiN(001). It's strained by +2.5% and −3.0% in the plane, to fit the oxide, which has r²SCAN's lattice. The oxide has its exact formula, with no further oxygen for the electrode. From interface 1 to 2, its planes of 8 cations have 12, 12, 16, 16, 16, 16, 13 and 11 O atoms before, between and after them. The electrode has drawn O outwards, so that the oxide's outer layers are rebuilt and have O vacancies of their own. The learned potential PET-MAD annealed its faces from 2200 K, with springs that kept the electrode whole and the layers from mixing. r²SCAN took the lowest of 3 such stacks, tried 14 local disturbances on it (none of the last round lowered it by over 0.06 eV), and relaxed its atoms and period. It is one model, and a real interface has many structures. ", "method": "Plane-wave PAW DFT, with waves that fade out about a cutoff of 510 eV and end at 561, a shifted 2×2×1 k-mesh and 0.2 eV of Gaussian smearing, extrapolated to none. The meta-GGA r²SCAN and the screened hybrid HSE06 each relaxed all the atoms, and the meta-GGA LAK is a single point on r²SCAN's structures. Each functional's last run had a search for lower electronic states, and a free spin unless a note says otherwise. A hybrid gives the oxide the widest gap of these, and is the least suited to the metal. The learned potential PET-MAD relaxed 13 starts at this site. r²SCAN relaxed 1 of the resulting forms, and then the lowest with its ions moved as for a higher and a lower charge. HSE06 began from r²SCAN's lowest, from any near rival of another charge, and with those moves if a level lay near the Fermi level. Before r²SCAN's lowest form was chosen, another learned potential relaxed 64 distortions of the best so far, which gave no new form to try. The lattice is the clean stack's. Every formation energy includes r²SCAN's step to a 4×4×1 mesh, which is +0.02 eV. The oxide's band edges are its bulk's in the same functional, lined up by the potential at its inner atoms. The cell is neutral, so any charge on the defect comes from the electrodes, whose Fermi level sets it. Every value is for this cell's 9.4 × 10¹³ defects per cm², with no correction to a lone defect. Inside the oxide that density favours smaller charges, lowers a positive defect's levels and raises a negative one's. No value has vibrations or temperature.", "known_errors": "Against 10 measured barriers for electrons, in stacks with stoichiometric interfaces, HSE06 was 1.34 eV off on average (42% of their size), mostly too low. That failed our check, as it did no better between like cases than predicting no change. Against 8 measured barriers for electrons, in stacks with oxidised interfaces, HSE06 was 0.80 eV off on average (25% of their size), mostly too low. That failed our check, as it did no better between like cases than predicting no change. A defect's shift of the barrier had the measured sign in 9 of 9 cases in HSE06, as a median over sites, though 7 of those medians were under 0.1 eV. No formation energy or size of a shift was checked. Where this model's barriers differ from a real gate's, a defect inside the oxide can take another charge there, and its energy differs by about its charge times that. In r²SCAN, doubling the cell's area (at one k-point) lowered the formation energies of charged defects inside the oxide by 0.07 to 0.21 eV in HfO₂ (four cases, averaging 3.5% of their mean size) and by 0.4 to 0.5 eV in SiO₂ (three, 23%). It moved two in amorphous Al₂O₃ by −0.1 and +0.7 eV, the second of which had rebuilt the small cell's glass, and two at an interface by up to 0.06 eV. A harder search, from other random starts, agreed within 0.02 eV in 22 of 23 sampled cases, and lowered one O vacancy in a glass by 1.4 eV (23%). Both used only PET-MAD. Further starts from another learned potential lowered 5 of 50 cases by over 0.1 eV, by a median of 0.4 eV (19%) and up to 4.8, and the method says whether this case had those. No search annealed, so a lower form can still be missed, above all in a glass.", "notes": ["The clean oxide has filled states of its own in its gap, 0.6 eV under the Fermi level in r²SCAN."], "conventions": "A formation energy exchanges atoms with N₂ molecules and O₂ molecules. Edges and peaks count from the Fermi level, and the near atoms' places from the defect, with z rising through the oxide from interface 1 to 2. The barrier runs from the Fermi level to the oxide's conduction edge, and HSE06's is for its own relaxed stack. The bands' shift fades towards a far electrode because the two are shorted. A peak is one in the density of Kohn–Sham states on the oxide's atoms near the defect, between −5 and +2.8 eV, and isn't a charge transition level. An orbital of both spins that lay wholly on those atoms would count as two states. The defect's charge state counts from the clean site, and is inferred from the count of electrons, the spin and the electrode's gain of Bader electrons, where those agree. Other charge states are given if they were found within 0.7 eV in r²SCAN, or 0.35 in HSE06. The electrode's gain is a tenth to four fifths of the charge, since the oxide's polarisation offsets part of it, and its outer layer can take part.", "the_site_in_the_clean_stack_in_r²SCAN": [{"atom": "O198", "bonds_angstrom": ["Hf 2.02", "Hf 2.04", "Hf 2.13"], "bader_charge": -1.34}], "formation_energy_eV": {"HSE06": 3.15, "LAK": 3.26, "r²SCAN": 3.2}, "inferred_charge_state": {"HSE06": "−1", "LAK": "−1", "r²SCAN": "−1"}, "agreement_of_the_functionals": {"formation_energy": "the same sign in all, with a spread of 0.11 eV, or 3% of its mean size"}, "relaxed_structure": {"HSE06": {"bonds_angstrom": {"N289": {"Hf182": 1.97, "Hf206": 2.0, "Hf202": 2.06}}, "largest_move_of_a_host_atom_angstrom": {"within 5 Å": 0.11, "beyond": 0.08}, "near_atoms_angstrom": {"N289": [0.0, 0.0, 0.0], "Hf182": [-0.88, 0.99, -1.46], "Hf206": [0.03, -1.71, 1.04], "Hf202": [1.71, 0.98, 0.61], "O210": [1.8, -0.73, 1.72], "O192": [0.54, 2.51, -0.46], "O222": [-0.73, 2.62], "O185": [2.73, 0.0, -0.9], "O186": [-2.72, -0.01, -0.94], "O174": [-0.99, -0.67, -2.65], "O218": [0.39, 1.93, 2.19], "O194": [-1.28, -2.63, -0.46], "O189": [1.39, -2.63, -0.52], "O196": [-2.14, 2.43, -0.42], "O170": [0.42, 1.84, -2.93], "Hf208": [-0.83, 3.29, 1.05], "O214": [-2.27, 1.9, 2.1]}}, "r²SCAN": {"bonds_angstrom": {"N289": {"Hf182": 1.97, "Hf206": 2.0, "Hf202": 2.07}}, "largest_move_of_a_host_atom_angstrom": {"within 5 Å": 0.12, "beyond": 0.07}}}, "electrons": {"HSE06": {"oxide_edges_nearest_the_defect_in_the_clean_stack_eV": {"valence": -4.62}, "those_edges_as_the_layer_of_defects_shifts_them_eV": {"valence": -4.29, "conduction": 1.39}, "peaks_that_it_adds_in_that_gap": [{"eV": -3.81, "state": "filled", "states_on_the_near_atoms": 1.6, "mostly_on": ["N289"]}, {"eV": -3.39, "state": "filled", "states_on_the_near_atoms": 1.9, "mostly_on": ["N289"]}], "bader_electrons_gained_by_the_electrode": -0.47, "bader_charges": {"N289": -1.7, "Hf182": 2.67, "Hf206": 2.69, "Hf202": 2.71}, "their_changes_from_the_clean_stack": {"Hf182": -0.1, "Hf206": -0.08, "Hf202": -0.06}, "spin_on_the_near_atoms_muB": 0.0, "shift_of_the_oxide's_bands_eV_by_distance_from_that_interface": {"5 Å": 0.19, "8 Å": 0.3, "12 Å": 0.34, "15 Å": 0.26, "17 Å": 0.17}}, "LAK": {"oxide_edges_nearest_the_defect_in_the_clean_stack_eV": {"valence": -3.95}, "those_edges_as_the_layer_of_defects_shifts_them_eV": {"valence": -3.59, "conduction": 1.21}, "peaks_that_it_adds_in_that_gap": [{"eV": -3.3, "state": "filled", "states_on_the_near_atoms": 2.6, "mostly_on": ["N289"]}, {"eV": -2.8, "state": "filled", "states_on_the_near_atoms": 1.9, "mostly_on": ["N289"]}], "bader_electrons_gained_by_the_electrode": -0.47, "bader_charges": {"N289": -1.72, "Hf182": 2.68, "Hf206": 2.7, "Hf202": 2.72}, "their_changes_from_the_clean_stack": {"Hf182": -0.09, "Hf206": -0.08, "Hf202": -0.06}, "spin_on_the_near_atoms_muB": 0.0, "shift_of_the_oxide's_bands_eV_by_distance_from_that_interface": {"5 Å": 0.2, "8 Å": 0.32, "12 Å": 0.36, "15 Å": 0.28, "17 Å": 0.18}}, "r²SCAN": {"oxide_edges_nearest_the_defect_in_the_clean_stack_eV": {"valence": -3.8}, "those_edges_as_the_layer_of_defects_shifts_them_eV": {"valence": -3.46, "conduction": 1.12}, "peaks_that_it_adds_in_that_gap": [{"eV": -3.22, "state": "filled", "states_on_the_near_atoms": 3.0, "mostly_on": ["N289"]}, {"eV": -2.72, "state": "filled", "states_on_the_near_atoms": 1.8, "mostly_on": ["N289"]}], "bader_electrons_gained_by_the_electrode": -0.43, "bader_charges": {"N289": -1.66, "Hf182": 2.62, "Hf206": 2.65, "Hf202": 2.67}, "their_changes_from_the_clean_stack": {"Hf182": -0.09, "Hf206": -0.08, "Hf202": -0.06}, "spin_on_the_near_atoms_muB": 0.0, "shift_of_the_oxide's_bands_eV_by_distance_from_that_interface": {"5 Å": 0.19, "8 Å": 0.31, "12 Å": 0.34, "15 Å": 0.26, "17 Å": 0.17}}}, "run_times": ["search of the defect's forms with the learned potential PET-MAD (288 atoms): 191 s on 16 vCPUs (AMD EPYC).", "relaxation with r²SCAN (288 atoms): 193 s on 16 vCPUs (AMD EPYC).", "single point with r²SCAN, 4 runs (288 atoms): 321 to 1,014 s each on 32 vCPUs (AMD EPYC).", "relaxation with r²SCAN, 3 runs (288 atoms): 495 to 887 s each on 32 vCPUs (Intel Xeon).", "relaxations with a learned potential, and not DFT (288 atoms): 10 s on one shared H100.", "single point with HSE06, 3 runs (288 atoms): 215 to 260 s each on one H200.", "relaxation with HSE06, 2 runs (288 atoms): 38 to 56 s each on one H200.", "single point with LAK, 2 runs (288 atoms): 1,003 to 1,108 s each on 32 vCPUs (AMD EPYC, Intel Xeon)."]}